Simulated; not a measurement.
{"formula": "In2O3", "space_group": "Ia-3", "property": "point defect", "of": {"defect": "La on In's site", "site": ["In", "24d", 0.2839, 0, 0.25]}, "method": {"name": "HSE06 supercell at one k-point, with the atoms relaxed from where r²SCAN left them after a search in PBEsol, and corrected for its size, with r²SCAN's changes of energy in a larger supercell of 160 atoms", "program": "VASP 6.6.1, with our DFT code for the band gap and the permittivities, and pydefect 0.10.1 for the correction", "known_error": "This sort of defect wasn't checked systematically, but donors' levels deeper than 0.1 eV were 0.3 eV from measured ones on average, and anion vacancies' 0.5 eV; it binds localised holes less deeply than our study in r²SCAN, by up to 2 eV in the widest gaps; those tests had no larger supercell and no relaxation in the hybrid. This method failed a later check on impurities of many sorts, though it would have passed without the cases in Ge. It missed 11 of 52 measured levels, and we allowed at most a fifth. With each missed one put at a band edge, it was off by 17% of the gap on average, and a guess of mid-gap by 24%. That leaves out 54 more, which it hadn't settled or hadn't been run for. Of the 33 in hosts other than Ge it missed 2, and was off by 9%, against that guess's 24%."}, "notes": ["An electron that might trap itself beside it wasn't sought. An element's sites are numbered in the order in which the structure lists them.", "The remaining notes are on the crystal's structure and ground state.", "The gap of an oxide of Zn, Cd, In or tetravalent Sn in r²SCAN is often half the real one."], "caution": "Some of these results are doubtful; see the notes after them.", "structure": {"cell": {"a": 10.158}, "sites": [["In", "8a", 0, 0, 0], ["In", "24d", 0.2839, 0, 0.25], ["O", "48e", 0.0954, 0.1402, 0.6321]], "relaxed_in": "r²SCAN", "starting_structure": "a measured one from the Crystallography Open Database"}, "values": {"stable_charges": null, "transition_levels": null}, "ground_state": {"method": "r²SCAN", "program": "our DFT code", "energy_above_hull_meV_per_atom": 0, "magnetic_order": "none"}, "notes_on_the_results": {"notes": ["Charges from +4 to −2 were calculated, in a supercell of 80 atoms whose images lie 10.2 Å apart. There, at one mean-value k-point, away from Γ, VASP relaxed 57 defect structures with PBEsol, and then, with r²SCAN, the best at each charge that the defect held. A relaxation stops, often at its first step in the second functional, once it is predicted to gain under 4 meV more in the first or 8 meV in the second, and that gain is counted. One that runs out of steps may have up to 50 meV left. The size correction (after Kumagai and Oba) uses a static permittivity of 10.5. Each of two sites of In had its own search through the charges. The numbers here are for the site In2, on which the defect costs least in r²SCAN, to within 0.1 eV, in mid-gap.", "VASP then relaxed the perfect cell and four of the defect's structures in HSE06, on the same lattice. The perfect cell's atoms hardly moved. The valence-band top is the perfect cell's highest level, moved by r²SCAN's step from its k-point to the true top, and the gap of 2.6 eV is HSE06's by our DFT code.", "With r²SCAN, VASP also relaxed the states that are stable or nearly so in a larger supercell, of 160 atoms whose images lie 14.4 Å apart, and corrected them likewise. That changed their energies by +0.01 eV at +2, 0.00 eV at +1 and 0.00 eV at 0. HSE06 wasn't run in that cell, and its energies at those charges are given the same changes.", "Its levels in HSE06 aren't settled, since the study in r²SCAN, with self-interaction taken out, traps a hole on it, and the hybrid binds it less than that study does, and by under 0.6 eV if at all, starting from a structure from that study.", "Counting from the valence-band top, the study from r²SCAN's energies, in the same gap, has (+1/0) at 0.51 eV. That study's energy at a charge of +1 isn't plain r²SCAN's, whose self-interaction tends to spread a carrier. The trapped hole's energy is taken from its orbital, as calculated in the same structure without that carrier.", "These further numbers aren't settled. By HSE06's own states, at +2, +1 and 0, the metastable (+1/0) lies 0.25 eV above the valence-band top, and (+2/0) lies 0.33 eV above the valence-band top.", "The functionals r²SCAN and DD-RSH-CAM agree that this defect can turn positive (a donor level), but not on its charges: in r²SCAN it is stable at a charge of +1 and 0; in DD-RSH-CAM at +2, +1 and 0. A level counts here however deep it is, and needn't dope the crystal. The defect has no settled list of charges in HSE06. The one level that can be compared is (+1/0): r²SCAN and DD-RSH-CAM put it 20% and 34% of the way up their gaps, and differ by 14% of the gap. Levels that aren't settled in HSE06 are left out of this comparison, and the functionals may differ more on those. These results aren't independent: each hybrid starts from r²SCAN's structures and spins and tries no other charge, and r²SCAN takes HSE06's band edges.", "Across a series of dopants on In's site in this crystal, r²SCAN and HSE06 mostly agree on the trend of the levels that both give as values. Among 13 dopants, 40 pairs of those levels have the same charges and lie at least 5% of the gap apart in some functional, and both put 38 of these pairs in the same order. That leaves out any level that one of them doesn't settle, on which they may agree less. On whether a dopant can turn positive, negative, both or neither anywhere in the gap, they agree for 12 of the 14 whose stable charges both give. DD-RSH-CAM has too few of those levels to be compared."]}, "run_times": {"this_property": ["Our DFT code, r²SCAN single point (40 atoms, 3×3×3 k-mesh): 7 s on 4 vCPUs (AMD EPYC).", "Our DFT code, HSE06 single point with band energies (40 atoms, 3×3×3 k-mesh, bands at 4 k-points): 1.7 min on 32 vCPUs (AMD EPYC).", "Our DFT code, r²SCAN single point with band energies (40 atoms, 32 k-points, bands at 4 k-points): 18 s on 4 vCPUs (AMD EPYC).", "Our DFT code, r²SCAN DFPT Γ-point phonons, permittivity and Born charges with their ground state (40 atoms, 3×3×3 k-mesh, further k-points of its own for the field's response): 2.6 min on 16 vCPUs (AMD EPYC).", "pydefect, finite-size charge corrections, 69 runs: 2 to 7 s each on 4 vCPUs (AMD EPYC), summing to 2.8 min.", "Its runs, timed or not, include those on the perfect crystal, and the semilocal search for the defect's structures."]}}